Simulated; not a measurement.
{"step": "OCCH2CC(O)O* → CH2CC(O)O* + CO*", "face": "Ir(100)", "about": "Part of a network of reactions for the thermal atomic layer deposition of Ir on itself. The slab was cut from the crystal at rev-vdW-DF2's lattice (a = 3.859 Å), and is 7.7 Å thick, with its lowest 60% of atoms held. In rev-vdW-DF2 its surface energy is 22% above that of the lowest face that was tried, (111). In rev-vdW-DF2's tests of this slab with Cl, CO and an adatom, a finer k-mesh than the energies' moved an energy of adsorption by up to 0.009 eV (0.5%), a wider cell (where the site was the same) by 0.02 eV (0.9%), and more held layers by 0.06 eV (3.3%), where the percentages are of those energies' mean size. This face is as it was cut. A real clean Ir(100) takes on a denser, nearly hexagonal top layer, which many adsorbates undo, and which wasn't calculated.", "method": "Plane-wave PAW DFT in our DFT code. rev-vdW-DF2 made the structures and vibrations, from starts that learned potentials proposed, and r²SCAN+rVV10, optB88-vdW and RPBE are single points on those structures. optB88-vdW is close kin to rev-vdW-DF2, so their agreement shows little, and RPBE has no dispersion, so it binds large fragments too weakly. A star marks what is adsorbed. Each fragment is alone in its cell on a clean face, where a film that grows is crowded and rough. Energies are electronic, with no zero-point energy unless they say so. The slab is Ir80, with its lowest 48 atoms held, in a cell of 1.19 nm² by 25 Å, with a dipole correction. Its k-mesh is 2×2 shifted for structures and 3×3 shifted for energies, which are extrapolated from a Gaussian smearing of 0.2 eV. Each energy had a search for lower electronic states. rev-vdW-DF2's also tested for a magnet, and the other methods have spin only where it found one. Wavenumbers are with the slab held still, so by the reduced mass the stretch of a bond to one of its atoms is too low, by up to about half where that atom is much the lighter. Reactants and products are each at their lowest found, and apart, from runs that aren't among those timed here. Atoms count as bonded within 1.22 times the sum of their covalent radii plus 0.1 Å, and hollows of different stacking aren't told apart.", "search": "The learned potential PET-MAD began 18 scans and 40 guesses with the bonds half made, and refined the lowest, which it also tried at 24 other places. Another learned potential climbed from 32 copies of the lowest tops. DFT tried 2 of the lowest paths, and a lower one may exist. Moves between sites and conformers are taken to be faster than the step. One calculator jumped between all these structures, which is the likely cause of any warning on its trajectory's energy.", "known_errors": ["Against 15 barriers of small molecules on Ru, Rh, Ir and NiAl, derived from measurements (three are those of functionals that match molecular beams, one of them RPBE), the mean absolute error was 0.41 eV (46% of the mean size) in rev-vdW-DF2, 0.50 (55%) in r²SCAN+rVV10, 0.35 (39%) in optB88-vdW and 0.16 (18%) in RPBE. On average rev-vdW-DF2 put the 7 from the gas 0.56 eV (77%) too low, the 5 splittings on the surface 0.29 eV (31%) too low and the 3 recombinations 0.28 eV (22%) too high. In rev-vdW-DF2, 29 differences between them of over 0.2 eV (0.87 on average) were 58% off, and 86% had the right sign. So rev-vdW-DF2 missed our pass mark (0.2 eV and 25%, with differences under 50% off and 85% right in sign). RPBE met it. Trends between faces are barely tested. No measured case had a halogen, a precursor or a large ligand, or was on Mo or a silicide.", "A random 162 steps were searched again on PET-MAD alone, about three times as hard and from another seed. In rev-vdW-DF2 its top was over 0.1 eV lower (about 14% of a typical barrier) in 24, and that much higher in 11. Only 10 of the lower ones were converged saddles that lead to the products, and those were at most 0.5 eV lower.", "As a test of the program alone, VASP made r²SCAN+rVV10 single points on the same structures for 1099 steps of smaller fragments without spin. Its barriers differed from our DFT code's by a mean 0.004 eV (0.6% of their mean size), and by at most 0.03."], "outcome": "The top is a saddle that was converged on DFT's forces, with a negative curvature along its mode. DFT relaxations from its two sides gave the structures before and after it. Those could stop at 0.05 eV/Å, so either may be a shelf and no true minimum.", "top_above_the_reactants_eV": {"rev-vdW-DF2": 0.76, "r²SCAN+rVV10": 0.78, "optB88-vdW": 0.73, "RPBE": 0.72, "range": "0.06 eV, 8% of their mean size (0.05 eV without RPBE)"}, "reaction_energy_eV": {"rev-vdW-DF2": -0.79, "r²SCAN+rVV10": -0.94, "optB88-vdW": -0.8, "RPBE": -0.93, "range": "0.15 eV, 17% of their mean size (0.15 eV without RPBE)", "signs": "agree"}, "rates": {"about": "By transition-state theory, at kT/h over the highest in free energy of the top and the two sides, with no tunnelling, diffusion or count of equivalent paths. Where two fragments meet, a constant is per site, and is to be multiplied by both coverages. The adsorbate's atoms vibrate harmonically on a rigid slab, with imaginary modes and those under 50 cm⁻¹ raised to that, which understates the entropy of what is loosely bound.", "°C": [200, 300, 400], "forward": {"rev-vdW-DF2_zero_point_change_to_the_top_eV": -0.08, "rev-vdW-DF2_prefactor_over_the_top_at_300_°C_per_s": "2.3e+13", "log10_rate_constant_per_s": {"rev-vdW-DF2": [5.9, 7.3, 8.3], "r²SCAN+rVV10": [5.8, 7.2, 8.2], "optB88-vdW": [6.3, 7.6, 8.5], "RPBE": [6.4, 7.7, 8.6], "range": [0.6, 0.5, 0.4], "range_without_RPBE": [0.5, 0.4, 0.3]}}, "backward": {"rev-vdW-DF2_zero_point_change_to_the_top_eV": -0.03, "rev-vdW-DF2_prefactor_over_the_top_at_300_°C_per_s": "3.9e+12", "log10_rate_constant_per_s": {"rev-vdW-DF2": [-3.7, -0.8, 1.2], "r²SCAN+rVV10": [-5.4, -2.2, 0.0], "optB88-vdW": [-3.4, -0.6, 1.4], "RPBE": [-4.6, -1.6, 0.5], "range": [2.0, 1.6, 1.4], "range_without_RPBE": [2.0, 1.6, 1.4]}}}, "in_rev-vdW-DF2": {"apart": {"OCCH2CC(O)O*": "C to 1 Ir; C to 2 Ir; O to 2 Ir", "CH2CC(O)O*": "C to 1 Ir; C to 2 Ir; O to 2 Ir", "CO*": "C to 1 Ir"}, "along_the_path": {"before": {"eV_against_the_top_on_the_structures_mesh": -0.76, "parting_C2–C3_Å": 1.53, "bonded": "C to 1 Ir; C to 2 Ir; O to 2 Ir"}, "top": {"eV_against_the_top_on_the_structures_mesh": 0.0, "parting_C2–C3_Å": 2.06, "bonded": "C to 1 Ir; C to 2 Ir; O to 2 Ir"}, "after": {"eV_against_the_top_on_the_structures_mesh": -1.35, "parting_C2–C3_Å": 3.54, "bonded": "C to 2 Ir (×2); C to 1 Ir; O to 2 Ir"}}, "at_the_top": {"bonds_to_the_slab_Å": {"C2–Ir(s)": [1.94], "C6–Ir(s)": [2.09, 2.15], "O8–Ir(s)": [2.11, 2.11]}, "own_bonds_Å": {"O1–C2": 1.17, "C3–H4": 1.09, "C3–H5": 1.1, "C3–C6": 1.45, "C6–C7": 1.51, "C7–O8": 1.41, "C7–O9": 1.2}, "bader_charge_e": -0.83, "bader_charges_e": {"O1": -1.07, "C2": 0.91, "C3": -0.03, "H4": 0.1, "H5": 0.07, "C6": -0.24, "C7": 1.45, "O8": -0.94, "O9": -1.07}, "work_function_eV": {"clean": 5.81, "with_it": 6.03}, "d_band_centre_of_the_bonded_atoms_when_clean_eV": -2.02, "largest_move_of_a_slab_atom_Å": 0.13, "wavenumbers_cm-1": "509i 42 50 112 140 263 275 291 308 338 398 410 423 534 632 684 710 807 925 992 1070 1146 1378 1716 1848 2965 3076", "structure_Å": "O1 0.00 0.00 3.05; C2 0.51 0.31 2.05; C3 1.95 1.71 2.52; H4 1.62 1.90 3.55; H5 2.70 0.92 2.41; C6 2.05 2.86 1.65; C7 1.84 4.18 2.37; O8 2.02 5.34 1.59; O9 1.54 4.30 3.52; Ir(s) 0.65 0.04 0.13; Ir(s) 0.64 2.79 0.04; Ir(s) 3.39 2.76 0.05; Ir(s) 0.59 5.52 0.05; Ir(s) 3.47 5.50 0.06"}}, "run_times": ["a search for a fragment's poses with the learned potential PET-MAD (89 atoms): 1,645 s on 16 vCPUs (Intel Xeon).", "a search for a step's saddles with the learned potential PET-MAD (89 atoms): 1,837 s on 16 vCPUs (AMD EPYC).", "rev-vdW-DF2 search for a saddle and its ends in our DFT code, with the learned potential PET-MAD choosing the steps (89 atoms): 1,844 s on 16 vCPUs (Intel Xeon).", "rev-vdW-DF2 relaxation of a slab in our DFT code (80 atoms): 58 s on 16 vCPUs (Intel Xeon).", "rev-vdW-DF2 single point on a slab in our DFT code, with a search for lower electronic states, 3 runs (80 to 89 atoms): 29 to 641 s each on 16 vCPUs (AMD EPYC).", "r²SCAN+rVV10 single point on a slab in our DFT code, with a search for lower electronic states, 2 runs (80 to 89 atoms): 193 to 315 s each on 16 vCPUs (AMD EPYC, Intel Xeon).", "optB88-vdW single point on a slab in our DFT code, with a search for lower electronic states, 2 runs (80 to 89 atoms): 49 to 107 s each on 16 vCPUs (AMD EPYC).", "RPBE single point on a slab in our DFT code, with a search for lower electronic states, 2 runs (80 to 89 atoms): 56 to 57 s each on 16 vCPUs (AMD EPYC).", "searches for saddles and their ends with a learned potential, and not DFT (89 atoms): 14 s on one shared H100.", "rev-vdW-DF2 force constants of an adsorbate by finite differences in our DFT code, 2 runs (89 atoms): 892 to 2,443 s each on 16 vCPUs (AMD EPYC, Intel Xeon)."]}